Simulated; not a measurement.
{"formula": "Li(H2SeO3)(HSeO3)", "space_group": "Pc", "property": "relaxed structure and ground state", "method": {"name": "PBEsol", "program": "dft", "in_general": "The crystal is relaxed with density functional theory in a plane-wave PAW code, using PBEsol, a GGA functional, with spin. DFT starts from a learned potential's guess (PET-MAD or PET-OMat) where that lies near the starting structure, and from the starting structure too where the guess goes far. A few collinear magnetic orders are tried wherever a moment survives, and the relaxation keeps the starting symmetry unless such an order lowers it. All this is at 0 K, for perfectly ordered crystals, without zero-point energy, spin–orbit coupling, a Hubbard U or long-range dispersion forces."}, "structure": {"cell": {"a": 5.458, "b": 7.904, "c": 6.993, "beta": 122.42}, "sites": [["Li", "2a", 0, 0.2427, 0], ["H", "2a", 0.0189, 0.3869, 0.6156], ["H", "2a", 0.5051, 0.2341, 0.5456], ["H", "2a", 0.9171, 0.1416, 0.339], ["Se", "2a", 0.3423, 0.1032, 0.7738], ["Se", "2a", 0.6166, 0.3908, 0.2274], ["O", "2a", 0.0835, 0.026, 0.516], ["O", "2a", 0.1809, 0.2767, 0.805], ["O", "2a", 0.4145, 0.2871, 0.3038], ["O", "2a", 0.5862, 0.2062, 0.7134], ["O", "2a", 0.8064, 0.2239, 0.194], ["O", "2a", 0.9003, 0.478, 0.4841]], "relaxed_in": "PBEsol", "starting_structure": "a measured one, of the deuterated compound, from the Crystallography Open Database", "before_relaxation": {"space_group": "Pc", "cell": {"a": 5.447, "b": 7.903, "c": 7.148, "beta": 122.41}, "sites": [["Li", "2a", 0, 0.2433, 0], ["H", "2a", 0.0133, 0.3876, 0.6077], ["H", "2a", 0.4988, 0.2275, 0.5542], ["H", "2a", 0.9005, 0.1484, 0.3247], ["Se", "2a", 0.3295, 0.1008, 0.7674], ["Se", "2a", 0.6189, 0.3946, 0.2291], ["O", "2a", 0.0779, 0.0248, 0.519], ["O", "2a", 0.1717, 0.2737, 0.7975], ["O", "2a", 0.4168, 0.2912, 0.299], ["O", "2a", 0.5755, 0.2012, 0.7121], ["O", "2a", 0.8042, 0.2299, 0.1921], ["O", "2a", 0.9005, 0.4781, 0.4757]]}}, "values": {"volume_Å3_per_atom": 10.61, "density_g_per_cm3": 3.44, "formation_energy_eV_per_atom": -1.134, "band_gap_eV": 4.35, "least_direct_gap_eV": 4.4, "magnetic_order": "none"}, "measured": ["Measured at an unlisted temperature: a = 5.447 Å, b = 7.903 Å, c = 7.148 Å and β = 122.41° (Liminga and Tellgren, Acta Crystallographica B 38, 1551, 1982; COD 2107041). That crystal had deuterium in place of hydrogen. The relaxed volume is 2.0% smaller. In the measured cell, the relaxed fractional coordinates put every atom within 0.11 Å of its measured place."], "notes_on_the_results": {"notes": ["Relaxed Li(H₂SeO₃)(HSeO₃): space group Pc, 24 atoms in the primitive cell, 10.61 Å³ per atom, 3.44 g/cm³", "Neighbours: Li has 6 O at 2.09 to 2.26 Å [LiO₆ octahedron, angles 85 to 94°]. H1 has 1 O at 1.07 Å, and faces 1 O at 1.43 Å (O–H···O 175°). H2 has 1 O at 1.03 Å, and faces 1 O at 1.54 Å (O–H···O 174°). H3 has 2 O at 1.08 and 1.41 Å (172° apart). Se1 and Se2 have 3 O at 1.68 to 1.79 Å [SeO₃ trigonal pyramid]. O1, O2 and O3 have 1 H at 1.41 to 1.54 Å, 1 Se at 1.68 to 1.71 Å and 1 Li at 2.09 to 2.16 Å. O4, O5 and O6 have 1 H at 1.03 to 1.08 Å, 1 Se at 1.76 to 1.79 Å and 1 Li at 2.09 to 2.26 Å.", "Formation energy: −1.134 eV per atom, from bcc Li (space group Im-3m), H₂ molecules, trigonal Se (space group P3_121) and O₂ molecules.", "Magnetism: no moments survive from a start with parallel spins.", "Band gap (PBEsol): 4.35 eV, indirect, from the zone-boundary point k = (0.5, 0, 0) to the zone-boundary point k = (0.5, 0.5, 0). The least direct gap is 4.40 eV, at the zone-boundary point k = (0.5, 0, 0). Here k is in the reciprocal axes of the conventional cell."]}, "run_times": {"this_calculation": ["The learned potential PET-MAD, first guess at the structure, which DFT may not use (24 atoms): 11 s on 4 vCPUs (Intel Xeon).", "PBEsol single point, 2 runs (24 atoms): 16 s (40 k-points, spin-polarised) and 21 s (144 k-points) on 4 vCPUs (AMD EPYC).", "PBEsol relaxation (24 atoms, 40 k-points, 8 steps): 9 s on 16 vCPUs (AMD EPYC).", "PBEsol single point with band energies (24 atoms, 40 k-points, bands at 109 k-points): 10 s on 16 vCPUs (AMD EPYC).", "PBEsol single point with band energies, 2 runs (24 atoms, 40 k-points): 12 s (bands at 33 k-points) and 15 s (bands at 35 k-points) on 4 vCPUs (AMD EPYC).", "Together these used 10 vCPU-minutes."]}}